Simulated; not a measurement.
{"formula": "Ti5Mn4Ag", "space_group": "P4/mmm", "property": "plasma frequency and Fermi velocity", "method": {"name": "r²SCAN", "program": "The DFT code and BoltzTraP2 26.3.1", "known_error": "In our tests on 28 metals, its plasma frequencies missed the measured ones by 13% in the median and were mostly too high, most of all in the magnets Fe and FeSn, at 1.7 and 2.6 times the measured."}, "notes": ["BoltzTraP2 interpolated the bands from 2277 irreducible k-points. The sums over the Fermi surface are at 300 K, without spin–orbit coupling. The plasma frequency is Drude's, unscreened. All electrons are taken to have one mean free path λ, which isn't calculated. Correlations that make electrons heavier are left out.", "These are the figures of the magnetic order that is given, and can change much with that order.", "The remaining notes are on the crystal's structure and ground state.", "r²SCAN can give a metal moments that are too large, or that the real one lacks, and can choose the wrong order."], "caution": "The crystal's structure or ground state is in some doubt; see the notes after the results.", "structure": {"cell": {"a": 2.997, "c": 15.95}, "sites": [["Ti", "1a", 0, 0, 0], ["Ti", "2g", 0, 0, 0.1957], ["Ti", "2g", 0, 0, 0.3747], ["Mn", "2h", 0.5, 0.5, 0.0955], ["Mn", "2h", 0.5, 0.5, 0.289], ["Ag", "1d", 0.5, 0.5, 0.5]], "relaxed_in": "r²SCAN", "starting_structure": "a calculated one from the Alexandria database"}, "values": {"plasma_frequency_eV": 3.58, "rms_fermi_velocity_1e5_m_per_s": 3.06, "resistivity_times_mean_free_path_1e-16_ohm_m2": 13.4, "lowest_plasma_frequency_eV": 3.25, "highest_plasma_frequency_eV": 3.73, "resistivity_times_mean_free_path_along_best_axis_1e-16_ohm_m2": 11.7, "resistivity_times_mean_free_path_along_worst_axis_1e-16_ohm_m2": 18.8, "spin_polarisation_of_current_percent": -2}, "ground_state": {"method": "r²SCAN", "program": "dft", "energy_above_hull_meV_per_atom": 12, "magnetic_order": "ferrimagnetic", "kind_of_order_is_decided_in_this_method": false}, "notes_on_the_results": {"notes": ["The plasma frequency is 3.73 eV in the ab plane and 3.25 along c, with a root mean square of 3.58.", "The resistivity times λ is 11.7 × 10⁻¹⁶ Ω m² in the ab plane and 18.8 along c, with a harmonic mean of 13.4.", "The mean plasma frequency is 2.51 eV for the majority spin and 2.55 eV for the minority spin, which add in squares. In these sums the two spins have 0.20 and 0.55 states per eV and atom, with root-mean-square velocities of 4.16 and 2.55 × 10⁵ m/s. With one relaxation time, the current's spin polarisation is 2%, in favour of the minority spin.", "The remaining notes are on the crystal's structure and ground state.", "The magnetic order is undecided, since the lowest states are too close to rank with confidence."]}, "run_times": {"this_property": ["r²SCAN single point with band energies, 13 runs (10 atoms, 576 k-points, spin-polarised): from 20 s (bands at 63 k-points) to 45 s (bands at 569 k-points) on 16 vCPUs (AMD EPYC), summing to 6.8 min.", "BoltzTraP2, band interpolation and Boltzmann transport, 5 runs (10 atoms, 20 bands): from 5 s (63 irreducible k-points) to 48 s (2,277 irreducible k-points) on 4 vCPUs (AMD EPYC), summing to 79 s.", "Together these used 1.9 vCPU-hours."]}}